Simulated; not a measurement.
{"formula": "K3Tb2SbTe6", "space_group": "C2/m", "property": "refractive index and optical absorption", "method": {"name": "r²SCAN+rVV10 by independent particles, moved to HSE06's gap, without excitons, local fields, phonons or spin–orbit coupling", "program": "our DFT code", "known_error": "We have no test with 4f electrons held in the core, and in our tests on 54 other crystals with direct gaps over 1.2 eV, it missed the refractive index measured below the gap by 3% on average."}, "notes": ["If p, d or f levels of Sb and Te form a band edge, spin–orbit coupling mixes them, which can shrink the spread between polarisations. The 4f electrons of Tb are held in the core, so every transition from or to them is missing, and the real crystal can absorb light below these onsets.", "The onsets share the error of HSE06's gap. In our tests on six semiconductors with 4f electrons in the core, HSE06's gap was narrower than the measured one, mostly an edge of absorption, by 0.35 eV on average and by up to 0.6.", "Coordinates of k are in the reciprocal axes of the conventional cell.", "The remaining notes are on the crystal's structure and ground state.", "Tb is calculated as trivalent, with its 4f electrons held in the core, so their moment and levels are left out. Its PAW file is pslibrary's, regenerated with an added f projector that was set by agreement with VASP.", "The gap in r²SCAN+rVV10 is usually too narrow, but the 4f levels that are left out, above all Pr's and Tb's, can really lie inside a wide gap, and make the real one narrower still.", "With spin–orbit coupling a gap in r²SCAN+rVV10 is usually too narrow, so it needn't be nearer the real one than the gap without.", "The ground state's values with spin–orbit coupling are our DFT code's without it, plus the changes that VASP finds in r²SCAN, since our DFT code can't add it with our PAW files that hold 4f electrons in the core."], "caution": "Some of these results are doubtful; see the notes after them.", "values": {"refractive_index_at_long_wavelengths": 2.79, "electronic_permittivity": 7.77, "refractive_index_at_589_nm": 3.31, "refractive_index_at_589_nm_by_polarisation": {"perpendicular to the ab plane": 2.9, "along a": 3.49, "along b": 3.49}, "birefringence_at_long_wavelengths": 0.283, "birefringence_at_589_nm": 0.59, "abbe_number": null, "onset_of_direct_absorption_at_1_per_μm_eV": 2.56, "onset_above_band_gap_eV": 0.13, "onset_of_direct_absorption_at_10_per_μm_eV": 2.58, "direct_absorption_at_589_nm_per_μm": 0, "efficiency_of_an_ideal_solar_cell_0.5_μm_thick_by_direct_absorption_percent": 10.8}, "structure": {"cell": {"a": 7.759, "b": 13.437, "c": 8.488, "beta": 107.74}, "sites": [["K", "2a", 0, 0, 0], ["K", "4g", 0, 0.3334, 0], ["Tb", "4h", 0, 0.1666, 0.5], ["Sb", "2d", 0, 0.5, 0.5], ["Te", "4i", 0.2388, 0, 0.7103], ["Te", "8j", 0.2358, 0.3343, 0.7104]], "relaxed_in": "r²SCAN+rVV10", "starting_structure": "a calculated one from the Alexandria database"}, "ground_state": {"method": "r²SCAN+rVV10", "program": "our DFT code", "energy_above_hull_meV_per_atom": 3, "magnetic_order_without_4f_moments": "none"}, "notes_on_the_results": {"notes": ["Every transition is moved up by 0.34 eV, which makes the least direct gap 2.56 eV, as in HSE06. The band gap in HSE06 is 2.43 eV, and without phonons nothing is absorbed between the two.", "The transition across r²SCAN+rVV10's least direct gap, at a point near k = (0.01, 0.51, 0.01), is allowed: its Kane energy 2|p|²/m is 1.97 eV, as a mean over polarisations.", "Some polarisation reaches 1 per μm at 2.56 eV, and at 2.80 eV all of them do, a spread of 0.24 eV. The first polarisation lies along b and the last perpendicular to the ab plane, 90° apart.", "Up to 10 eV, the mean ε₂, smoothed by 0.1 eV, has peaks of 11 at 2.9 eV, 16 at 3.6 eV, 7.4 at 5.4 eV and 7.2 at 6.7 eV.", "The mean index rises by 1.2055 from 656 to 486 nm, for an Abbe number of 1.9, which doesn't count, since the crystal absorbs at or near those wavelengths.", "Sunlight (AM1.5G) offers 7.1 mA/cm² above the band gap of 2.43 eV, of which a film 500 nm thick on a mirror, with no reflection at its front, absorbs 5.5 by direct transitions. With only the radiative loss of a perfect absorber with that gap, a film's efficiency would be 10.8%.", "Spin–orbit coupling, which is left out, narrows the least direct gap by an estimated 0.20 eV, and may move the onsets by as much.", "The remaining notes are on the crystal's structure and ground state.", "The ground state's band edges weren't searched for again with spin–orbit coupling, so its gap with that may be too wide."]}, "run_times": {"this_property": ["Our DFT code, HSE06 single point with band energies (12 atoms, 3×3×3 k-mesh, bands at 9 k-points): 4.9 min on 16 vCPUs (Intel Xeon).", "Our DFT code, r²SCAN+rVV10 single point with independent-particle optics (12 atoms, 45 k-points, 162 bands, k·p interpolation between the k-points): 1.8 min on 4 vCPUs (Intel Xeon).", "Our DFT code, r²SCAN+rVV10 single point with independent-particle optics (12 atoms, 45 k-points, 1 k-point for the optics, 35 empty bands): 45 s on 4 vCPUs (Intel Xeon).", "Together these used 89 vCPU-minutes."]}}